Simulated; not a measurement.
{"formula": "Sr4Ca4Mn5Fe3O24", "space_group": "P1", "property": "electric field gradients and quadrupole couplings", "method": {"name": "r²SCAN+U (U = 1.7 eV on Mn and 2.5 eV on Fe)", "program": "dft", "known_error": "In our tests on 74 crystals, none a known magnet or with a U, 83 quadrupole couplings lay typically 10% from the measured ones, but small ones can be far off, and in four salts with nearly degenerate d orbitals Fe's Mössbauer splittings were mostly 1.6 to 3 times too large."}, "notes": ["The gradients are those of the magnetic state, whose order, uneven filling of the orbitals or slight distortion can give a site a gradient or an asymmetry that the structure's symmetry forbids. An NQR line leaves out the hyperfine field of that order, which would split it.", "The remaining notes are on the crystal's structure and ground state.", "r²SCAN+U can choose the wrong magnetic order, or give one to a crystal that really has none."], "caution": "Some of these results are doubtful; see the notes after them.", "structure": {"cell": {"a": 7.559, "b": 7.567, "c": 7.591, "alpha": 89.98, "beta": 90.01, "gamma": 90.03}, "sites": [["Sr", "1a", 0, 0, 0], ["Sr", "1a", -0.0009, 0.5009, 0.4954], ["Sr", "1a", 0.5008, 0.5005, -0.0158], ["Sr", "1a", 0.5015, 0.5008, 0.4853], ["Ca", "1a", 0.5035, 0.9994, 0.4866], ["Ca", "1a", 0.5036, 0.9991, 0.9866], ["Ca", "1a", 0.9972, 0.5008, 0.9891], ["Ca", "1a", 1.0012, 0.9997, 0.5102], ["Mn", "1a", 0.251, 0.2479, 0.7436], ["Mn", "1a", 0.2511, 0.7524, 0.7435], ["Mn", "1a", 0.7514, 0.7527, 0.2424], ["Mn", "1a", 0.7504, 0.2481, 0.7435], ["Mn", "1a", 0.7505, 0.7525, 0.7434], ["Fe", "1a", 0.2505, 0.2478, 0.2423], ["Fe", "1a", 0.2503, 0.7524, 0.2421], ["Fe", "1a", 0.7514, 0.248, 0.2427], ["O", "1a", 0.0003, 0.7465, 0.7178], ["O", "1a", 0.0012, 0.2539, 0.7172], ["O", "1a", 0.0027, 0.2174, 0.2719], ["O", "1a", 0.2619, 0.5, 0.7211], ["O", "1a", 0.2279, 0.4999, 0.2603], ["O", "1a", 0.2766, 0.2203, 0.4962], ["O", "1a", 0.2744, 0.7786, 0.4952], ["O", "1a", 0.2204, 0.2768, 0.9904], ["O", "1a", 0.2217, 0.7253, 0.9913], ["O", "1a", 0.2823, 0.0005, 0.2132], ["O", "1a", 0.241, 0.0004, 0.7691], ["O", "1a", 0.4987, 0.2703, 0.2227], ["O", "1a", 0.5004, 0.2332, 0.771], ["O", "1a", 0.501, 0.7672, 0.7702], ["O", "1a", 0.5016, 0.7294, 0.2223], ["O", "1a", 0.7606, -0.0002, 0.7641], ["O", "1a", 0.7179, 0.9985, 0.2177], ["O", "1a", 0.7273, 0.2261, 0.4953], ["O", "1a", 0.7779, 0.2709, 0.9909], ["O", "1a", 0.7783, 0.7291, 0.9923], ["O", "1a", 0.7262, 0.7748, 0.494], ["O", "1a", 0.7747, 0.502, 0.2561], ["O", "1a", 0.7403, 0.5007, 0.7251], ["O", "1a", 0.9994, 0.7844, 0.2724]], "relaxed_in": "r²SCAN+U (U = 1.7 eV on Mn and 2.5 eV on Fe)", "starting_structure": "a calculated one from the Materials Project"}, "values": {"sites": null}, "ground_state": {"method": "r²SCAN+U", "program": "dft", "energy_above_hull_meV_per_atom": 38, "magnetic_order": "ferrimagnetic", "kind_of_order_is_decided_in_this_method": false}, "notes_on_the_results": {"notes": ["The gradients are for atoms at rest. Vzz is the tensor's principal value of largest size, in 10²¹ V/m², and η its asymmetry. C_Q is the size of eQVzz/h, for ⁵⁵Mn, which has spin 5/2 and Q = +330 mb (Stone, IAEA, INDC(NDS)-0833, 2021). A site's number counts its element's sites in the structure's order. None is given as a value, since a gradient at Mn didn't settle.", "The gradient at Mn1 didn't settle, since its Vzz of about −0.53 changes by 0.14 on a coarser mesh of k-points.", "At Mn2, Vzz = −1.97 towards a neighbouring O and η = 0.05, so ⁵⁵Mn has C_Q = 15.7 MHz and its highest NQR line at 4.71 MHz. A coarser mesh of k-points changes it by 5%.", "At Mn3, Vzz = +2.60 towards a neighbouring O and η = 0.16, so ⁵⁵Mn has C_Q = 20.7 MHz and its highest NQR line at 6.18 MHz.", "At Mn4, Vzz = −2.27 towards a neighbouring O and η = 0.04, so ⁵⁵Mn has C_Q = 18.1 MHz and its highest NQR line at 5.43 MHz. A coarser mesh of k-points changes it by 5%.", "At Mn5, Vzz = +0.29 towards a neighbouring O and η = 0.31, so ⁵⁵Mn has C_Q = 2.30 MHz and its highest NQR line at 0.679 MHz.", "By Löwdin's projections, Mn2's d orbitals hold 4.98 electrons, and dxy + dx²−y² − (dxz + dyz)/2 − dz² is −0.07, with z along the axis of Vzz; Mn3's d orbitals hold 4.99 electrons, and dxy + dx²−y² − (dxz + dyz)/2 − dz² is +0.06, with z along the axis of Vzz; Mn4's d orbitals hold 4.98 electrons, and dxy + dx²−y² − (dxz + dyz)/2 − dz² is −0.07, with z along the axis of Vzz. These counts move charge from anions to cations, so they compare only between sites with like neighbours, and to about 0.03 electron. A positive imbalance makes Vzz more positive, but uneven p orbitals, which aren't counted, often outweigh it.", "Vzz at other sites: Sr1 −1.70 (with η = 0.92, so of unsure sign), Sr2 −5.55, Sr3 +4.17, Sr4 +1.90, Ca1 +4.00, Ca2 −2.90, Ca3 +4.51, Ca4 +2.63, Fe1 +0.69, Fe2 +1.15, Fe3 +1.39, O1 +11.7, O2 +11.5, O3 +13.0, O4 +11.5, O5 +13.2, O6 +11.6, O7 +12.0, O8 +11.7, O9 +12.2, O10 +13.5, O11 +11.6, O12 +13.5, O13 +11.4, O14 +11.5, O15 +12.0, O16 +11.8, O17 +11.6, O18 +11.8, O19 +12.1, O20 +11.4, O21 +11.3, O22 +11.7, O23 +11.7, O24 +11.7. Vzz at Fe is unsure, since it changes much with the k-points.", "At another element's site that isn't called unsure, a coarser mesh of k-points may change the gradient by up to a quarter, or by 0.04 × 10²¹ V/m² where it is small.", "The remaining notes are on the crystal's structure and ground state.", "The magnetic order is undecided, since the lowest states are too close to rank with confidence.", "The electrons with a U may settle in several states, and this is the lowest that a search found in this cell.", "The crystal comes out as a metal with its U, which suits insulators: a U favours moments, and an order of charges or orbitals that would open a gap can be missed."]}, "run_times": {"this_property": ["r²SCAN+U single point with electric field gradients, 2 runs (40 atoms, spin-polarised): 6.8 min (128 k-points) and 21 min (250 k-points) on 16 vCPUs (Intel Xeon).", "r²SCAN+U single point (40 atoms, 200 k-points, spin-polarised): 31 min on 16 vCPUs (Intel Xeon).", "Together these used 16 vCPU-hours."]}}